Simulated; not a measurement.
{"formula": "HgGa2I2", "space_group": "R-3m", "property": "effective masses", "method": {"name": "r²SCAN+rVV10 without spin–orbit coupling or phonons, as the bare bands' conductivity masses, averaged over each edge's carriers at 300 K", "program": "The DFT code and BoltzTraP2 26.3.1", "known_error": "In our tests against HSE06 with spin–orbit coupling, r²SCAN's mean masses were 8% off for the electrons of 12 semiconductors and 13% off for the holes of nine, which were mostly too light."}, "notes": ["A carrier's mass is the harmonic mean over directions.", "The distance to the next band is the least at one k-point, among the states within 0.1 eV of the edge.", "Spin–orbit coupling on its heavy atoms can change the masses markedly.", "Coordinates of k are in the reciprocal axes of the conventional cell.", "The remaining notes are on the crystal's structure and ground state.", "With spin–orbit coupling a gap in r²SCAN+rVV10 is usually too narrow, so it needn't be nearer the real one than the gap without."], "caution": "The crystal's structure or ground state is in some doubt; see the notes after the results.", "values": {"electron_mass_mₑ": 0.42, "electron_masses_by_direction_mₑ": {"in the ab plane": 0.57, "along c": 0.27}, "electron_density_of_states_mass_mₑ": 1.4, "effective_density_of_conduction_states_at_300_K_per_cm3": 4e+19, "conduction_bottom_at": "zone-boundary point k = (0.5, 0, 0.5)", "distance_to_the_next_conduction_band_eV": 0.16, "hole_mass_mₑ": 0.69, "hole_masses_by_direction_mₑ": {"in the ab plane": 0.67, "along c": 0.72}, "hole_density_of_states_mass_mₑ": 0.76, "effective_density_of_valence_states_at_300_K_per_cm3": 1.7e+19, "valence_top_at": "zone-boundary point k = (0, 0, 1.5)", "distance_to_the_next_valence_band_eV": 1.62}, "structure": {"cell": {"a": 4.421, "c": 28.356}, "sites": [["Hg", "3a", 0, 0, 0], ["Ga", "6c", 0, 0, 0.3854], ["I", "6c", 0, 0, 0.2254]], "relaxed_in": "r²SCAN+rVV10", "starting_structure": "a calculated one from the Alexandria database"}, "ground_state": {"method": "r²SCAN+rVV10", "program": "dft", "energy_above_hull_meV_per_atom": 86, "magnetic_order": "none"}, "notes_on_the_results": {"notes": ["The remaining notes are on the crystal's structure and ground state.", "In r²SCAN+rVV10, a gap as narrow as this crystal's is often half the real one, or less."]}, "run_times": {"this_property": ["r²SCAN+rVV10 single point with band energies (5 atoms, 196 k-points, bands at 48 k-points): 11 s on 4 vCPUs (Intel Xeon).", "r²SCAN+rVV10 single point with band energies, 5 runs (5 atoms, 196 k-points): from 4 s (bands at 253 k-points) to 13 s (bands at 247 k-points) on 16 vCPUs, summing to 41 s.", "BoltzTraP2, band interpolation and Boltzmann transport (5 atoms, 3 bands, 765 irreducible k-points): 32 s on 4 vCPUs (AMD EPYC).", "Together these used 14 vCPU-minutes."]}}